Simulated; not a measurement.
{"formula": "BaZnTiSe4", "space_group": "P4/nbm", "property": "refractive index and optical absorption", "method": {"name": "r²SCAN+rVV10 by independent particles, moved to HSE06's gap, without excitons, local fields, phonons or spin–orbit coupling", "program": "dft", "known_error": "In our tests on 54 crystals with direct gaps over 1.2 eV, it missed the refractive index measured below the gap by 3% on average, while Abbe numbers were about a quarter too high, and absorption near the edge was often only half the measured."}, "notes": ["The onsets share the error of HSE06's gap. In our tests on 150 semiconductors to which it gave 1 to 4 eV, HSE06 missed the measured gap by 0.3 eV on average, and was up to about 1 eV too narrow in ionic ones.", "The remaining notes are on the crystal's structure and ground state.", "The gap in r²SCAN+rVV10 is typically 20 to 30% too narrow, by our tests."], "values": {"refractive_index_at_long_wavelengths": 2.39, "electronic_permittivity": 5.73, "refractive_index_at_589_nm": 2.57, "refractive_index_at_589_nm_by_polarisation": {"across c": 2.53, "along c": 2.65}, "birefringence_at_long_wavelengths": 0.091, "birefringence_at_589_nm": 0.118, "abbe_number": 9.4, "onset_of_direct_absorption_at_1_per_μm_eV": 3.15, "onset_above_band_gap_eV": 0.52, "onset_of_direct_absorption_at_10_per_μm_eV": 3.31, "direct_absorption_at_589_nm_per_μm": 0, "efficiency_of_an_ideal_solar_cell_0.5_μm_thick_by_direct_absorption_percent": 2.7}, "structure": {"origin_choice": 2, "cell": {"a": 8.209, "c": 6.042}, "sites": [["Ba", "2a", 0.25, 0.25, 0], ["Zn", "2d", 0.75, 0.25, 0.5], ["Ti", "2c", 0.75, 0.25, 0], ["Se", "8m", 0.0866, 0.9134, 0.2422]], "relaxed_in": "r²SCAN+rVV10", "starting_structure": "a calculated one, made by putting other elements into a structure from the Materials Project or the Crystallography Open Database and relaxing it with the learned potential PET-OMat"}, "ground_state": {"method": "r²SCAN+rVV10", "program": "dft", "energy_above_hull_meV_per_atom": 47, "magnetic_order": "none"}, "notes_on_the_results": {"notes": ["Every transition is moved up by 0.74 eV, which makes the least direct gap 2.97 eV, as in HSE06. The band gap in HSE06 is 2.63 eV, and without phonons nothing is absorbed between the two.", "The transition across r²SCAN+rVV10's least direct gap, at Γ, is forbidden or nearly so: its Kane energy 2|p|²/m is under 0.01 eV. The first transition at that point whose mean Kane energy is 1 eV or more lies 0.91 eV higher.", "The polarisations' onsets lie close together: their spread, from where one reaches 1 per μm to where all do, is 0.01 eV.", "Up to 10 eV, the mean ε₂, smoothed, has peaks of 8.8 at 4.6 eV and 6.4 at 7.6 eV.", "Sunlight (AM1.5G) offers 4.7 mA/cm² above the band gap of 2.63 eV, of which a film 500 nm thick on a mirror, with no reflection at its front, absorbs 1.3 by direct transitions. With only the radiative loss of a perfect absorber with that gap, a film's efficiency would be 2.7%. With so indirect a gap a real film also absorbs with a phonon's help, as silicon does, and could be far more efficient."]}, "run_times": {"this_property": ["HSE06 single point with band energies (14 atoms, 36 k-points, bands at 5 k-points): 48 s on 16 vCPUs (AMD EPYC).", "r²SCAN+rVV10 single point with independent-particle optics, 2 runs (14 atoms, 48 k-points): 52 s (1 k-point for the optics, 47 empty bands) and 13 min (92 empty bands) on 4 vCPUs (AMD EPYC).", "Together these used 70 vCPU-minutes."]}}